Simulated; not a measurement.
{"formula": "MoCoNi2", "space_group": "I-4m2", "property": "Bader charges", "method": {"name": "r²SCAN, with Bader's analysis of the density", "program": "our DFT code", "known_error": "In our tests on over 100 crystals, our DFT code's and VASP's mean charges of an element differed by 0.01 e in the median, and by about 0.3 e at most, in perchlorates, where our DFT code's match a calculation with all the electrons."}, "notes": ["A Bader charge is not an oxidation state: in a salt it's usually smaller, and in an alloy it also counts how the atoms share the space.", "Our own script averages the atoms' charges, and gives any maximum of the density on a bond between two like atoms of a non-metal or metalloid to those atoms.", "Electrons between the atoms, as in an electride, count as an atom's unless the density has a maximum there.", "The remaining notes are on the crystal's structure and ground state.", "r²SCAN puts the magnetic metals Cr, Fe and Co too low in energy beside many of their compounds, so one that has been made can seem unstable, most of all where that element is among its competing phases.", "r²SCAN can give a metal moments that are too large, or that the real one lacks, and can choose the wrong order."], "values": {"mean_charges_e": {"Mo": 0.7, "Co": -0.11, "Ni": -0.29}, "mean_basin_volumes_Å3": {"Mo": 13.1, "Co": 11.0, "Ni": 11.2}}, "structure": {"cell": {"a": 3.605, "c": 7.152}, "sites": [["Mo", "2a", 0, 0, 0], ["Co", "2c", 0, 0.5, 0.25], ["Ni", "2b", 0, 0, 0.5], ["Ni", "2d", 0, 0.5, 0.75]], "relaxed_in": "r²SCAN", "starting_structure": "a calculated one from the Alexandria database"}, "ground_state": {"method": "r²SCAN", "program": "our DFT code", "energy_above_hull_meV_per_atom": 71, "magnetic_order": "antiferromagnetic"}, "run_times": {"this_property": ["Our DFT code, r²SCAN single point with Bader charges (8 atoms, 968 k-points, spin-polarised): 3.4 min on 4 vCPUs (AMD EPYC)."]}}